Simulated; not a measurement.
{"formula": "KCeS2", "space_group": "R-3m", "property": "magnetic ground state among collinear orders", "method": {"name": "r²SCAN+rVV10", "program": "dft", "known_error": "On compounds of Ce, Yb and the actinides in our tests, it told rightly whether a magnet has a net moment or is an antiferromagnet in 29 of 41, and gave moments to 30 of 43 that have no magnetic order."}, "notes": ["The moments are spins alone, and a site's is that within a sphere whose radius is about 0.4 of its atom's shortest bond.", "r²SCAN leaves the 4f electron of trivalent Ce at the Fermi level, which can make an insulator a metal. A partly filled 4f shell has several states in r²SCAN, and a calculation can end in one that is up to 0.1 eV per atom above the lowest.", "The moment on Ce is the spin alone, without the orbital moment, which opposes the spin and is usually larger."], "caution": "Some of these results are doubtful; see the notes after them.", "values": {"magnetic_order": "ferromagnetic", "kind_of_order_is_decided_in_this_method": false, "net_moment_μB_per_formula_unit": 1.0, "magnetisation_T": 0.1, "site_moments_μB": {"Ce": 0.99}, "list_of_orders": [{"order": "parallel spins", "energy_meV_per_magnetic_atom": 0}, {"order": "spins opposed in none of the Ce–Ce pairs at 4.22 Å, none at 7.31 Å and all at 7.65 Å", "energy_meV_per_magnetic_atom": 0.0}, {"order": "spins opposed in 2/3 of the Ce–Ce pairs at 4.22 Å, 1/3 at 7.31 Å and 1/3 at 7.65 Å", "energy_meV_per_magnetic_atom": 0.2}, {"order": "spins opposed in 2/3 of the Ce–Ce pairs at 4.22 Å, 2/3 at 7.31 Å and 1/3 at 7.65 Å", "energy_meV_per_magnetic_atom": 0.3}]}, "measured": ["The measured magnetic order is antiferromagnetic, in a stripe pattern within each triangular layer, at 0.072 K, by neutron diffraction, on a powder (Kulbakov et al., arXiv:2107.04402, 2021).", "A real order can be non-collinear, or repeat over a longer distance than any of the few arrangements that are calculated.", "Measured: ordered moment 0.32 μB (delafossite, rhombohedral, for Ce, 0.072 K, neutron powder diffraction)."], "structure": {"cell": {"a": 4.219, "c": 21.747}, "sites": [["K", "3a", 0, 0, 0], ["Ce", "3b", 0, 0, 0.5], ["S", "6c", 0, 0, 0.2368]], "relaxed_in": "r²SCAN+rVV10", "starting_structure": "a calculated one from the Materials Project"}, "ground_state": {"method": "r²SCAN+rVV10", "program": "dft", "energy_above_hull_meV_per_atom": 0}, "notes_on_the_results": {"notes": ["By their coarse meshes of k-points, the list's energies can be several meV off.", "The lowest orders that were compared lie within 1 meV per magnetic atom of each other, so in this method the crystal would order only below about 10 K, if at all, unless other pairs of spins couple more strongly.", "The magnetic order is undecided, since the lowest states are too close to rank with confidence. One of them has opposed spins and no net moment, and the values are for another.", "This is the lowest state found from six collinear starts. The list's distances and energies, per Ce, are from rougher runs with fewer k-points, on the structure relaxed from parallel spins. With the full k-points, and relaxed only where that promised a gain, the best other state lies within 0.1 meV per Ce of it. The gap depends on the order: in r²SCAN+rVV10 and on the same k-points, another state, with opposed spins and no net moment, has a gap that is 0.07 eV wider. The list leaves out further states, from +0.3 up.", "Beside the open 4f shell of trivalent Ce, the gap in r²SCAN+rVV10 usually opens at the 4f levels, and one of this size was typically a third of HSE06's in our tests."]}}